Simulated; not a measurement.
{"formula": "BaClF", "space_group": "P4/nmm", "property": "the elastic constants, and the bulk, shear and Young's moduli", "method": {"name": "small strains, starting from the crystal as relaxed in PBE", "program": "our DFT code", "run_in": "PBE", "as_run": ["Our DFT code strained the relaxed crystal, in PBE."], "in_general": "The cell is strained slightly along each independent direction, its atoms are relaxed, and the elastic constants are read from the stresses, in the ground state's own method and magnetic order. The moduli are Hill's means for a dense polycrystal at 0 K. They say how a perfect crystal gives at first, and nothing of when it yields or breaks. Our DFT code, VASP or ABINIT gives the forces and stresses, and our own scripts fit the constants to them. Outside our DFT code they also relax the atoms, and they correct VASP's stress for its cutoff."}, "notes": ["Our DFT code strained the relaxed crystal, in PBE."], "values": {"bulk_modulus_in_GPa": 41, "shear_modulus_in_GPa": 18, "Young's_modulus_in_GPa": 47}, "structure": {"origin_choice": 2, "cell": {"a": 4.432, "c": 7.325}, "sites": [["Ba", "2c", 0.25, 0.25, 0.2042], ["Cl", "2c", 0.25, 0.25, 0.6469], ["F", "2a", 0.75, 0.25, 0]], "relaxed_in": "PBE", "starting_structure": "a measured one from the Crystallography Open Database"}, "notes_on_the_results": {"notes": ["Elastic constants in GPa (atoms relaxed under strains of about 1%, x along a and y in the plane of a and b): C₁₁ = 67.8, C₁₂ = 22.6, C₁₃ = 32.2, C₃₃ = 57.7, C₄₄ = 18.1, C₆₆ = 20.1.", "A polycrystal, by Hill's mean: bulk modulus 40.8 GPa, shear modulus 18.0 GPa, Young's modulus 47.1 GPa, Poisson's ratio 0.31."]}, "run_times": {"this_calculation": ["Our DFT code, PBE relaxation in a fixed cell for the elastic constants, 5 runs (6 atoms, 128 k-points): from 3 s (1 step) to 14 s (5 steps) on 4 vCPUs, summing to 43 s."]}}